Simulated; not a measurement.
{"formula": "MnIr3", "space_group": "Pm-3m", "property": "magnetic ground state among collinear orders", "method": {"name": "r²SCAN", "program": "dft", "known_error": "On metals of V to Ni other than oxides and halides in our tests, it told rightly whether a magnet has a net moment or is an antiferromagnet in 82 of 96, made strong magnets' net moments 14% too large on average, and gave moments to 13 of 22 that have no magnetic order. Its competing phases and elements may have used one too. Put on one zero, their energies agreed within 0.13 meV per atom in nine of ten, but about one magnetic run in fifty ended in another state."}, "notes": ["The moments are spins alone, and a site's is that within a sphere whose radius is about 0.4 of its atom's shortest bond.", "The values with spin–orbit coupling rest on a further run, with no atom moved and the spins started along c. All the others leave it out.", "r²SCAN can give a metal moments that are too large, or that the real one lacks, and can choose the wrong order."], "caution": "Some of these results are doubtful; see the notes after them.", "structure": {"cell": {"a": 3.819}, "sites": [["Mn", "1a", 0, 0, 0], ["Ir", "3c", 0, 0.5, 0.5]], "relaxed_in": "r²SCAN", "starting_structure": "a calculated one from the Open Quantum Materials Database"}, "values": {"magnetic_order": "antiferromagnetic", "kind_of_order_is_decided_in_this_method": true, "net_moment_μB_per_formula_unit": 0.0, "site_moments_μB": {"Mn": [3.41, -3.41]}, "with_spin_orbit": {"sizes_of_spin_moments_μB": {"Mn": 3.41}}, "without_it_on_the_same_k_points": {"sizes_of_spin_moments_μB": {"Mn": 3.43}}, "list_of_orders": [{"order": "the ground state's order (spins opposed in 1/3 of the Mn–Mn pairs at 3.81 Å)", "energy_meV_per_magnetic_atom": -39}, {"order": "parallel spins", "energy_meV_per_magnetic_atom": 0}, {"order": "spins opposed in 2/3 of the Mn–Mn pairs at 3.81 Å", "energy_meV_per_magnetic_atom": 67}, {"order": "spins opposed in all of the Mn–Mn pairs at 3.81 Å", "energy_meV_per_magnetic_atom": 141}]}, "ground_state": {"method": "r²SCAN", "program": "dft", "energy_above_hull_meV_per_atom": 29}, "notes_on_the_results": {"notes": ["By their coarse meshes of k-points, the list's energies can be several meV off.", "Another structure of this formula, one built by analogy with a form of FeIr₃, in space group I4/mmm, lies 13 meV per atom below the crystal.", "Spins are opposed in 1/3 of the Mn–Mn pairs at 3.82 Å and in 2/3 at 5.40 Å. The spins form alternating (100) layers, 3.8 Å apart.", "This is the lowest state found from four collinear starts. The list's distances and energies, per Mn, are from rougher runs with fewer k-points, on the structure relaxed from parallel spins. With the two compared states relaxed and with the full k-points, this state lies 40 meV per Mn below parallel spins.", "In its magnetic order, a distortion strains the crystal by up to 0.6%, which is averaged out in the structure that is given."]}}